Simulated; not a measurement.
{"formula": "FrSbO3", "space_group": "R-3", "property": "spin–orbit splittings at the band edges", "method": {"name": "r²SCAN with spin–orbit coupling", "program": "our DFT code", "known_error": "In our tests on 11 semiconductors with no atom heavier than tellurium, r²SCAN's split-off energies were typically 5% under the measured ones (in Carrier and Wei, arXiv:cond-mat/0403409), while its gaps are usually too narrow, and its spin splittings have had only one test against measurement (Sakano et al., arXiv:1205.3005)."}, "notes": ["The bands, and so the gap, were made self-consistent with spin–orbit coupling, with no atom moved.", "The crystal has an inversion, which with time reversal keeps every level twofold, so no band's spins are split.", "Coordinates of k are in the reciprocal axes of the conventional cell.", "The remaining notes are on the crystal's structure and ground state.", "Nearly all the compounds of Fr from which the hull is built are copies of like elements' compounds, so a missing competing phase is likelier than usual.", "The gap in r²SCAN+rVV10 is typically 20 to 30% too narrow, by our tests."], "structure": {"cell": {"a": 5.394, "c": 25.572}, "sites": [["Fr", "6c", 0, 0, 0.1152], ["Sb", "6c", 0, 0, 0.3334], ["O", "18f", 0.0002, 0.3996, 0.9555]], "relaxed_in": "r²SCAN+rVV10", "starting_structure": "a guess, made by putting other elements into another crystal's structure, with its cell estimated from like compounds, by learned potentials and a fit to DFT's volumes"}, "values": {"r²SCAN_gap_without_the_coupling_eV": 3.27, "r²SCAN_gap_with_the_coupling_eV": 3.24, "valence_top_at": "near k = (0.55, −0.24, 0.92)", "conduction_bottom_at": "Γ", "valence_spin_splitting_meV": 0, "valence_spin_splitting_coefficient_α_eV_Å": 0, "conduction_spin_splitting_meV": 0, "conduction_spin_splitting_coefficient_α_eV_Å": 0}, "ground_state": {"method": "r²SCAN+rVV10", "program": "our DFT code", "energy_above_hull_meV_per_atom": 0, "magnetic_order": "none"}, "repeats": [{"of": "a study of the band edges with spin–orbit coupling", "report": ["VASP calculated the crystal again in r²SCAN with spin–orbit coupling, self-consistently and with no atom moved. VASP's levels were taken at the k-points of our DFT code's edges. The bands without the coupling are our DFT code's.", "Band gap with the coupling: 3.23 eV, indirect, from a point near k = (0.55, −0.24, 0.92) to Γ. Here k is in the reciprocal axes of the conventional cell.", "Without the coupling, neither edge is a threefold level that lies clear of the other bands, so no split-off energy is given.", "The crystal has an inversion, which with time reversal keeps every level twofold, so no band's spins are split."]}], "notes_on_the_results": {"notes": ["Without the coupling, neither edge is a threefold level that lies clear of the other bands, so no split-off energy is given."]}, "run_times": {"this_property": ["Our DFT code, r²SCAN single point, 2 runs (10 atoms): 10 s (49 k-points) and 22 s (196 k-points) on 4 vCPUs (Intel Xeon).", "Our DFT code, r²SCAN single point with band energies, 2 runs (10 atoms, 49 k-points): 13 s (bands at 33 k-points) and 18 s (bands at 47 k-points) on 4 vCPUs (Intel Xeon).", "Our DFT code, r²SCAN+SOC single point with band energies (10 atoms, 49 k-points, with a search for the band edges over many further k-points): 1.8 min on 16 vCPUs (AMD EPYC).", "Together these used 33 vCPU-minutes."]}}